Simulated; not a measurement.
{"formula": "Ba2In2SnBi4", "space_group": "C2/m", "property": "band gap", "method": {"name": "HSE06, without phonons or spin–orbit coupling, but for the values that name the coupling", "program": "dft", "known_error": "In our tests HSE06 closed several narrow gaps, of up to 0.3 eV, and an optical one of 0.75 eV. A zero can also be false where the real crystal has a lower symmetry."}, "structure": {"cell": {"a": 17.202, "b": 5.479, "c": 6.983, "beta": 110.77}, "sites": [["Ba", "4i", 0.1312, 0, 0.6218], ["In", "4i", 0.3364, 0, 0.9843], ["Sn", "2a", 0, 0, 0], ["Bi", "4i", 0.2063, 0, 0.2108], ["Bi", "4i", 0.4893, 0, 0.7228]], "relaxed_in": "r²SCAN+rVV10", "starting_structure": "a calculated one from the Alexandria database"}, "values": {"band_gap_eV": 0.0, "band_gap_with_spin_orbit_eV": 0.0}, "ground_state": {"method": "r²SCAN+rVV10", "program": "dft", "energy_above_hull_meV_per_atom": 43, "band_gap_eV": 0.0, "band_gap_with_spin_orbit_eV": 0.0, "magnetic_order": "none"}, "notes_on_the_results": {"notes": ["When HSE06 is made self-consistent with spin–orbit coupling, there is still no gap."]}, "run_times": {"this_property": ["HSE06 single point with band energies (9 atoms, 48 k-points, bands at 7 k-points): 27 s on 16 vCPUs (AMD EPYC).", "r²SCAN+SOC single point with band energies (9 atoms, 100 k-points, with a search for the band edges over many further k-points): 24 s on 16 vCPUs (AMD EPYC).", "HSE06+SOC single point (9 atoms, 48 k-points): 2.9 min on 16 vCPUs (AMD EPYC).", "r²SCAN single point (9 atoms, 36 k-points): 8 s on 4 vCPUs (AMD EPYC).", "r²SCAN single point (9 atoms, 315 k-points): 10 s on 16 vCPUs (AMD EPYC).", "r²SCAN single point with band energies (9 atoms, 147 k-points, bands at 216 k-points): 22 s on 16 vCPUs (AMD EPYC).", "Together these used 70 vCPU-minutes."]}}